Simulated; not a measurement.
{"title": "The residual resistivity of Ta2Si (CuAl2 type) with a long-range order of 0.74", "composition, at.%": {"Ta": 66.7, "Si": 33.3}, "the perfect crystal": "Ta2Si (CuAl2 type), I4/mcm (140)", "series": ["The residual resistivity of Ta2Si (CuAl2 type) as it loses its order", "The residual resistivity of silicides with a long-range order of about 0.75"], "method": "The Kubo–Greenwood formula, summed by our own script on the levels and velocities of plane-wave PAW DFT in VASP 6.6.1, in r²SCAN, PBEsol and LDA, all on structures that PBEsol relaxed at 400 eV on 2×2×2 k-points. Each method has one self-consistent run on each cell, on 8 other inequivalent k-points, at 400 eV, with a Gaussian smearing of 0.1 eV and the PBE PAW datasets Si and Ta. The runs have no spin, and no moments were tried. A periodic cell conducts perfectly by itself, so each one's conductivity, as a mean over directions, was summed with an added scattering rate η of 0.1 to 0.5 eV (a Lorentzian's half width), and fitted to 1/(ρ + aη) + cη. The result is the cells' mean ρ, and the extrapolation is our own. The atoms are at rest, so it leaves out phonons, as well as grain boundaries, surfaces, spin–orbit coupling and localisation beyond the cell.", "structures found by": "Three supercells of different shapes each had 140 Ta and 70 Si sites. In each, 12 random atoms of each element swapped places. The long-range order is 1 less the shares of each element's sites that hold the other, so that 0 is random. Each cell was shaken and relaxed on the learned potential PET-MAD, and PBEsol then relaxed its atoms and its cell. The disorder is frozen in, and wasn't annealed. We didn't calculate whether the crystal would hold so much, or would hold it in this form, so a real film may instead have other defects, clusters or a second phase.", "our tests": "We compared about 680 of our results with about 3 defects for each 100 sites, in PBEsol, with the dilute limit by another method and program, which they needn't match exactly. In hosts with ample carriers, about 530 defects with no spin gave a median of 0.99 times that limit, with four fifths between 0.78 and 1.22 times, and all between 0.3 and 2.5. Another 70 weak scatterers, whose limit is under 5 µΩ·cm, gave 0.8 to 2.3 times, and 34 that were run with spin 0.2 to 1.9. In semimetals and other hosts with few carriers, 46 gave 0.1 to 3.3 times. That leaves out the cases that we call unresolved and ten whose guests lay in another place, and no larger amount was compared. The functionals share these errors, so their spread is no bound on them.", "lab check": "This method narrowly passed its lab check on crystals. r²SCAN (or PBEsol, for three with moments) was off by a factor of 1.32 on average, where our limit for passing is 1.35, against the measured residual resistivities of 21 crystals with 2 to 26% of vacancies or solutes. It gave 0.6 to 1.3 times the measured value, but 3.5 times for one nitride whose perfect crystal is unstable. It put in the right order all ten pairs that differ only in amount, and whose measured values differ by over 20%. None had interstitials or exchanged atoms, and none was of NiAl, TiN, Ru, Mo, Rh or Ir.", "doubts": ["Spin–orbit coupling, which these values lack, raised the resistivity of a lone defect of their sort by 58% in our other runs.", "Some of these results are doubtful; see the notes after them."], "results": {"r²SCAN": {"the residual resistivity, in µΩ·cm": 158, "the same from each cell alone, µΩ·cm": [157, 155, 162], "the same from η of 0.2 to 0.6 eV, µΩ·cm": 158, "the same for the perfect crystal, which should give zero, µΩ·cm": 12.1, "states at the Fermi level, per eV and atom": 0.55, "energy over the perfect crystal, eV per atom": 0.264}, "PBEsol": {"the residual resistivity, in µΩ·cm": 151, "the same from each cell alone, µΩ·cm": [148, 149, 156], "the same from η of 0.2 to 0.6 eV, µΩ·cm": 151, "the same for the perfect crystal, which should give zero, µΩ·cm": 15.1, "states at the Fermi level, per eV and atom": 0.6, "the perfect crystal's states there": 0.51, "energy over the perfect crystal, eV per atom": 0.247}, "LDA": {"the residual resistivity, in µΩ·cm": 148, "the same from each cell alone, µΩ·cm": [145, 147, 153], "the same from η of 0.2 to 0.6 eV, µΩ·cm": 149, "the same for the perfect crystal, which should give zero, µΩ·cm": 15.4, "states at the Fermi level, per eV and atom": 0.61, "the perfect crystal's states there": 0.52, "energy over the perfect crystal, eV per atom": 0.244}}, "the methods' range, as % of their mean": 7, "the relaxed cells, in PBEsol": {"density, g/cm³": 13.4, "the perfect crystal's density, g/cm³": 13.7, "swelling over the perfect crystal with as many sites, % by volume (unsure by 0.5 points or more)": 2.2, "the largest principal strain of any cell against the perfect crystal, at equal volumes, % (unsure by up to 2 points)": 1.1, "rms move of the atoms from their sites, Å": 0.31, "shortest and typical distance from an atom of the first element to the nearest of the second, Å": {"Si–Si": [2.23, 2.5], "Si–Ta": [2.44, 2.58], "Ta–Ta": [2.52, 2.78]}}, "the first cell": {"vectors, Å": [[-3.155, -3.013, -12.664], [-3.089, -15.308, 2.577], [-15.576, 3.07, 2.469]], "atoms, Å": [["Si", -10.65, -1.16, -7.72], ["Si", -12.33, 0.01, -6.23], ["Si", -15.57, -15.23, -6.35], ["Si", -7.92, -14.05, -7.66], ["Si", -9.54, -15.28, -6.35], ["Si", -6.13, -12.27, -8.96], ["Si", -18.53, -12.21, -1.24], ["Si", -18.55, -12.14, -3.75], ["Si", -15.51, -9.2, -3.86], ["Si", -15.61, -9.16, -6.36], ["Si", -12.53, -6.1, -6.39], ["Si", -12.51, -6.06, -8.85], ["Si", -12.42, -12.2, -1.28], ["Si", -9.33, -9.17, -3.85], ["Si", -9.32, -9.16, -6.39], ["Si", -5.38, -2.17, -10.48], ["Si", -6.25, -6.11, -6.3], ["Si", -6.21, -12.24, -1.31], ["Si", -6.2, -12.19, -3.84], ["Si", -16.44, -7.08, -2.54], ["Si", -3.11, -9.15, -3.81], ["Si", -18.72, -6.03, -3.84], ["Si", -15.58, -3.02, -3.8], ["Si", -15.57, -3.0, -6.31], ["Si", -18.65, -12.1, 3.81], ["Si", -18.66, -12.18, 1.27], ["Si", -15.51, -9.21, 1.23], ["Si", -15.46, -9.19, -1.27], ["Si", -12.47, -6.12, -3.88], ["Si", -9.5, -1.24, -3.81], ["Si", -9.53, -3.47, -3.74], ["Si", -12.48, -12.23, 3.82], ["Si", -12.48, -12.24, 1.3], ["Si", -8.3, -5.46, -2.42], ["Si", -9.33, -9.11, 1.27], ["Si", -9.33, -9.13, -1.29], ["Si", -5.43, -2.66, -4.73], ["Si", -6.14, -6.18, -1.22], ["Si", -6.17, -6.15, -3.77], ["Si", -3.04, -2.96, -3.79], ["Si", -2.99, -2.9, -6.34], ["Si", -9.61, -15.31, -8.98], ["Si", -6.34, -12.22, 1.2], ["Si", -16.28, -7.03, 1.88], ["Si", -3.11, -9.18, -1.3], ["Si", -15.65, -3.04, 1.27], ["Si", -15.62, -3.02, -1.25], ["Si", -9.41, 0.24, -2.04], ["Si", -12.45, 0.0, -1.27], ["Si", -12.4, -0.06, -3.73], ["Si", -15.55, -9.15, 3.82], ["Si", -15.69, -9.13, -8.83], ["Si", -12.51, -6.09, 1.31], ["Si", -10.74, -13.67, -0.16], ["Si", -9.42, -3.11, 1.32], ["Si", -9.57, -3.08, -1.26], ["Si", -12.49, -12.28, -6.37], ["Si", -12.5, -12.2, -8.9], ["Si", -9.32, -9.18, -8.88], ["Si", -6.17, -6.13, 1.28], ["Si", -6.21, -6.04, -11.43], ["Si", -18.71, -5.99, -6.31], ["Si", -18.77, -5.96, -8.9], ["Si", -15.61, -2.97, -8.86], ["Si", -12.53, 0.07, 1.3], ["Si", -9.4, -3.02, -8.91], ["Si", -6.41, -0.03, 1.1], ["Si", -16.42, -11.44, 4.49], ["Si", -5.44, -15.11, -7.34], ["Si", -3.14, -3.12, -8.79], ["Ta", -13.51, -14.31, -7.65], ["Ta", -14.59, -13.18, -5.04], ["Ta", -14.58, -11.22, -7.63], ["Ta", -7.14, -16.1, -5.79], ["Ta", -8.5, -13.23, -4.98], ["Ta", -8.29, -11.29, -7.66], ["Ta", -8.92, -16.03, -3.87], ["Ta", -19.59, -8.0, -7.53], ["Ta", -19.43, -10.02, -5.14], ["Ta", -5.26, -10.17, -7.58], ["Ta", -5.27, -8.09, -10.09], ["Ta", -6.23, -12.66, -6.39], ["Ta", -16.57, -11.27, -5.12], ["Ta", -16.46, -13.23, -2.43], ["Ta", -17.58, -10.06, -2.51], ["Ta", -17.57, -8.04, -4.99], ["Ta", -13.53, -8.17, -7.63], ["Ta", -13.44, -10.17, -5.14], ["Ta", -14.6, -7.09, -5.1], ["Ta", -14.63, -5.08, -7.6], ["Ta", -10.44, -5.11, -10.13], ["Ta", -10.39, -7.09, -7.62], ["Ta", -11.41, -3.94, -7.56], ["Ta", -11.54, -2.03, -10.14], ["Ta", -10.37, -11.2, -5.16], ["Ta", -10.15, -13.15, -2.6], ["Ta", -11.43, -10.11, -2.55], ["Ta", -11.45, -8.19, -5.12], ["Ta", -12.35, -12.4, -3.82], ["Ta", -7.21, -8.14, -7.62], ["Ta", -7.2, -10.18, -5.15], ["Ta", -8.33, -7.09, -5.05], ["Ta", -8.46, -5.01, -7.54], ["Ta", -3.99, -5.1, -10.13], ["Ta", -4.17, -7.02, -7.55], ["Ta", -5.11, -3.93, -7.19], ["Ta", -6.28, -5.71, -8.86], ["Ta", -7.24, -14.22, -2.63], ["Ta", -4.33, -0.78, -3.31], ["Ta", -8.28, -13.24, -0.12], ["Ta", -8.27, -11.18, -2.57], ["Ta", -6.37, -0.3, -1.54], ["Ta", -7.13, -0.39, -4.25], ["Ta", -4.14, -11.24, -5.08], ["Ta", -4.03, -13.14, -2.45], ["Ta", -5.2, -10.13, -2.55], ["Ta", -5.22, -8.2, -5.05], ["Ta", -16.6, -5.09, -5.05], ["Ta", -17.69, -3.97, -2.54], ["Ta", -17.64, -2.02, -5.03], ["Ta", -13.47, -2.0, -7.57], ["Ta", -13.53, -4.05, -5.08], ["Ta", -14.56, -0.9, -5.02], ["Ta", -17.43, -14.35, -4.83], ["Ta", -16.52, -11.23, 0.05], ["Ta", -16.59, -13.2, 2.52], ["Ta", -17.66, -10.04, 2.52], ["Ta", -17.58, -8.14, -0.16], ["Ta", -13.4, -8.23, -2.64], ["Ta", -13.42, -10.19, 0.02], ["Ta", -14.53, -7.12, -0.02], ["Ta", -14.67, -5.16, -2.59], ["Ta", -10.4, -5.17, -5.26], ["Ta", -10.32, -7.06, -2.61], ["Ta", -11.69, -4.0, -2.57], ["Ta", -11.54, -2.16, -5.11], ["Ta", -12.47, -6.08, -1.3], ["Ta", -6.96, -2.4, -8.33], ["Ta", -7.4, -4.23, -4.94], ["Ta", -11.64, -14.64, -5.1], ["Ta", -8.92, -2.27, -6.24], ["Ta", -10.35, -11.15, 0.01], ["Ta", -10.42, -13.26, 2.47], ["Ta", -11.46, -10.15, 2.54], ["Ta", -11.42, -8.19, 0.04], ["Ta", -7.2, -8.23, -2.54], ["Ta", -7.21, -10.13, -0.02], ["Ta", -8.28, -7.11, -0.02], ["Ta", -4.05, -5.14, -5.02], ["Ta", -4.08, -7.09, -2.51], ["Ta", -5.05, -4.08, -2.49], ["Ta", -16.55, 1.08, -5.27], ["Ta", -16.56, -0.94, -2.55], ["Ta", -5.1, -16.2, -2.54], ["Ta", -5.05, -14.35, -4.79], ["Ta", -4.24, -11.22, -0.02], ["Ta", -4.4, -13.19, 2.5], ["Ta", -8.36, -13.22, -10.15], ["Ta", -5.11, -8.24, 0.05], ["Ta", -16.6, -5.13, -0.11], ["Ta", -2.19, -7.06, 0.03], ["Ta", -2.15, -4.97, -2.44], ["Ta", -2.45, -9.52, 1.16], ["Ta", -13.56, -2.04, -2.49], ["Ta", -13.55, -3.99, 0.09], ["Ta", -14.61, -0.93, 0.01], ["Ta", -14.55, 1.01, -2.56], ["Ta", -13.34, -14.43, -2.34], ["Ta", -14.56, -13.2, 0.01], ["Ta", -14.52, -11.24, -2.53], ["Ta", -13.47, -8.18, 2.56], ["Ta", -16.6, -13.16, -7.58], ["Ta", -17.76, -10.2, -7.52], ["Ta", -14.69, -5.15, 2.61], ["Ta", -18.99, -12.87, -6.2], ["Ta", -10.35, -5.19, 0.11], ["Ta", -10.4, -7.07, 2.57], ["Ta", -11.5, -4.03, 2.58], ["Ta", -11.52, -2.04, 0.05], ["Ta", -7.39, -2.55, -2.61], ["Ta", -7.49, -4.21, -0.07], ["Ta", -8.54, -1.04, 0.09], ["Ta", -10.36, -11.24, -10.16], ["Ta", -10.47, -13.24, -7.66], ["Ta", -11.47, -10.14, -7.65], ["Ta", -11.47, -8.17, -10.12], ["Ta", -4.08, -5.09, 0.01], ["Ta", -7.18, -10.2, -10.17], ["Ta", -8.32, -7.07, -10.11], ["Ta", -5.61, -2.36, 0.21], ["Ta", -0.96, -2.01, -2.47], ["Ta", -0.98, -3.91, 0.0], ["Ta", -1.76, -0.84, 0.21], ["Ta", -5.25, -14.38, 0.05], ["Ta", -3.39, -2.32, -1.24], ["Ta", -13.5, -2.03, 2.53], ["Ta", -16.64, -7.02, -7.61], ["Ta", -17.65, -3.97, -7.59], ["Ta", -17.71, -1.86, -10.09], ["Ta", -10.49, 1.07, 0.1], ["Ta", -13.57, -3.99, -10.13], ["Ta", -14.64, -0.82, -10.05], ["Ta", -14.54, -11.21, 2.53], ["Ta", -7.32, -14.42, 2.36], ["Ta", -7.39, -3.94, -10.53], ["Ta", -11.61, -16.28, -7.72], ["Ta", -8.44, -11.26, 2.44], ["Ta", -16.53, -0.93, -7.52], ["Ta", -20.89, -11.6, -7.58], ["Ta", -5.81, -17.54, -8.59]]}, "notes_on_the_results": {"doubts": ["The perfect crystal should give zero, but gives 15 µΩ·cm in PBEsol and 15 µΩ·cm in LDA, as the fit can take low transitions between a crystal's own bands for scattering. But these cells' spectrum in PBEsol is flat on average up to 0.3 eV, and each method's value is within 10% of what its lowest 0.05 eV gives with no fit, so the fit probably doesn't err so here."]}, "run_times": ["relaxations with the learned potential PET-MAD, and not DFT, 4 runs (210 atoms): 24 to 120 s each on 4 vCPUs (AMD EPYC, Intel Xeon).", "PBEsol relaxation, in VASP, 9 runs (210 atoms): 1,266 to 7,609 s each on 32 vCPUs (AMD EPYC, Intel Xeon).", "r²SCAN single point with optical matrix elements, in VASP, 6 runs (210 atoms): 2,091 to 4,823 s each on 32 vCPUs (AMD EPYC).", "PBEsol single point with optical matrix elements, in VASP, 6 runs (210 atoms): 1,029 to 2,550 s each on 32 vCPUs (AMD EPYC).", "LDA single point with optical matrix elements, in VASP, 6 runs (210 atoms): 1,041 to 2,382 s each on 32 vCPUs (AMD EPYC)."]}